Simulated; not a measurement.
{"formula": "Pd2PtGa2", "space_group": "Cmc2_1", "property": "electric field gradients and quadrupole couplings", "method": {"name": "r²SCAN", "program": "our DFT code", "known_error": "These runs use's own PAW data, which differ from the ground state's."}, "notes": ["The gradients are for atoms at rest. Vzz is the tensor's principal value of largest size. A coupling is the size of eQVzz/h, for the isotope's tabulated quadrupole moment Q (Stone, IAEA, INDC(NDS)-0833, 2021). A site's number counts its element's sites in the structure's order.", "Spin–orbit coupling is left out, which can move the gradients at and beside Pt. In our tests it moved some heavy elements' by next to nothing, and Bi's in Bi₂Se₃ by over half.", "We haven't compared a gradient at Pt with measurement, so the known error doesn't cover it."], "structure": {"cell": {"a": 4.056, "b": 13.759, "c": 5.401}, "sites": [["Pd", "4a", 0, 0.0227, 0], ["Pd", "4a", 0, 0.1784, 0.3773], ["Pt", "4a", 0, 0.3792, 0.2144], ["Ga", "4a", 0, 0.2058, 0.9005], ["Ga", "4a", 0, 0.4319, 0.7557]], "relaxed_in": "r²SCAN", "starting_structure": "a calculated one from the Alexandria database"}, "values": {"sites": {"Pd1": {"Vzz_1e21_V_per_m2": 6.25, "asymmetry": 0.73, "isotope": "105Pd", "quadrupole_coupling_size_MHz": 99.8, "highest_NQR_line_MHz": 27.6}, "Pd2": {"Vzz_1e21_V_per_m2": -5.55, "asymmetry": 0.2, "isotope": "105Pd", "quadrupole_coupling_size_MHz": 88.6, "highest_NQR_line_MHz": 26.4}, "Pt": {"Vzz_1e21_V_per_m2": 8.73, "asymmetry": 0.66, "Vzz_axis": "towards a neighbouring Ga"}, "Ga1": {"Vzz_1e21_V_per_m2": 5.62, "asymmetry": 0.34, "isotope": "69Ga", "quadrupole_coupling_size_MHz": 23.2, "highest_NQR_line_MHz": 11.8}, "Ga2": {"Vzz_1e21_V_per_m2": 7.42, "asymmetry": 0.37, "isotope": "69Ga", "quadrupole_coupling_size_MHz": 30.7, "highest_NQR_line_MHz": 15.7}}}, "ground_state": {"method": "r²SCAN", "program": "our DFT code", "energy_above_hull_meV_per_atom": 55, "magnetic_order": "none"}, "notes_on_the_results": {"notes": ["By Löwdin's projections in our DFT code, Pt's d orbitals hold 9.05 electrons, and dxy + dx²−y² − (dxz + dyz)/2 − dz² is +0.01, with z along the axis of Vzz. These counts move charge from anions to cations, so they compare only between sites with like neighbours, and to about 0.03 electron. A positive imbalance makes Vzz more positive, but uneven p orbitals, which aren't counted, often outweigh it.", "The gradient at Pd1, Pd2 and Pt is what is left of large parts that cancel. In our repeats of gradients over 0.3 × 10²¹ V/m² that passed our other checks, our DFT code's and VASP's sizes differed by over a quarter at 3 of 36 sites of Pd.", "At Pd1, Pd2, Ga1 and Ga2, a coarser mesh of k-points may change the gradient by up to a quarter, or by 0.04 × 10²¹ V/m² where it is small."]}, "run_times": {"this_property": ["Our DFT code, r²SCAN single point with electric field gradients (10 atoms, 2,560 k-points): 4.8 min on 4 vCPUs (Intel Xeon).", "Our DFT code, r²SCAN single point with electric field gradients on a coarser k-mesh as a check (10 atoms, 1,296 k-points): 72 s on 4 vCPUs (Intel Xeon).", "Our DFT code, r²SCAN single point (10 atoms, 576 k-points): 77 s on 4 vCPUs (AMD EPYC).", "Together these used 29 vCPU-minutes."]}}